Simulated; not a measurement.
{"material": "amorphous Mg₀.₇Y₀.₃O₁.₁₅ on Si", "family": "amorphous insulators on silicon, germanium and other cubic channels", "design": {"channel": "Si", "host": "Mg", "guest": "Y", "share": 0.3, "nitrogen": 0}, "what": "one cell of amorphous Mg₀.₇Y₀.₃O₁.₁₅", "formula": "Mg38Y16O62", "method": "Quenched from the melt with the learned potential PET-MAD, which also gave the vibrations, and relaxed with its cell in r²SCAN (our DFT code). The gap with vibrations is from one snapshot, so its difference from the gap at rest is noisy. A gap is at Γ. It passes over one filled level for every 20 anions, and up to as many empty ones that are spread over fewer than ten atoms. The optical permittivity is from r²SCAN in VASP.", "check_against_measurements": {"summary": "This method failed its check, against internal photoemission from one group on 12 channels and photoemission from seven groups on silicon. Between channels, a change in the insulator's conduction edge over the channel's valence edge was 0.68 eV off (root mean square), where 0.5 was allowed and predicting no change gives 0.70. A change of insulator was 0.69 eV off for electrons, against 0.64, and 0.87 for holes, against 0.92. Without silica, both were about twice as far off as predicting no change. Against internal photoemission, the conduction edges of insulators other than silica lay 0.5 eV too low on silicon, on average, and 0.5 eV too high on germanium. Barriers for holes were 0.7 eV too high on average, and Al₂O₃'s and HfO₂'s on silicon 0.9 to 2.3 eV too high. Nine of the alloy channels weren't compared, SiGe among them. The channel's gap, which the barrier for electrons subtracts, is unchecked, as are the density, the permittivity and the bonds.", "properties": {}}, "caveats": ["By our own rule, a cell is partly crystallised if its cations' strongest Bragg peak is over half a perfect crystal's. Glassy ones have 0.15 to 0.4 of it, and some lie between.", "The hybrid's gaps of these glasses can miss those of real films by about 2 eV either way. Silica's is 9.9 eV against a measured 8.9 (Afanas'ev and Stesmans, 2000)."], "quench_ps": 13.8, "partly_crystallised": false, "density_g_cm3": 3.654, "optical_permittivity_zz": 3.2, "gap_ev": {"r2scan": 3.488, "hse06": 4.438, "dielectric_dependent_pbe0": 5.727, "dielectric_dependent_pbe0_with_vibrations": 5.669}, "cations": {"Mg": {"anions_around": 4.395, "median_bond_angstrom": 2.015}, "Y": {"anions_around": 6.25, "median_bond_angstrom": 2.293}}, "largest_force_left_ev_angstrom": 0.033, "structure_from_learned_potential": {"lattice_angstrom": [[11.492, 0.0, 0.0], [0.0, 11.492, 0.0], [0.0, 0.0, 11.492]], "sites_fractional": [["O", 0.3714, 0.7326, 0.5374], ["O", 0.4808, 0.4152, 0.0828], ["Y", 0.8107, 0.7265, 0.4839], ["O", 0.5688, 0.2979, 0.2894], ["Mg", 0.9479, 0.7611, 0.8494], ["Mg", 0.2293, 0.9675, 0.1727], ["Mg", 0.2681, 0.1185, 0.7575], ["Mg", 0.2039, 0.6933, 0.2579], ["O", 0.6586, 0.665, 0.5888], ["Y", 0.3007, 0.0929, 0.4703], ["O", 0.4913, 0.098, 0.1296], ["Mg", 0.5321, 0.6931, 0.479], ["Y", 0.0851, 0.1572, 0.2823], ["O", 0.7362, 0.4821, 0.9992], ["Mg", 0.9436, 0.0787, 0.075], ["Mg", 0.5962, 0.5133, 0.6547], ["Mg", 0.9449, 0.1322, 0.5144], ["O", 0.0289, 0.4146, 0.5934], ["O", 0.7598, 0.444, 0.6546], ["Mg", 0.883, 0.5728, 0.2651], ["O", 0.0641, 0.8591, 0.7635], ["Mg", 0.5193, 0.0872, 0.7275], ["Y", 0.4589, 0.7678, 0.0574], ["Mg", 0.3155, 0.4578, 0.0056], ["O", 0.9669, 0.0266, 0.3697], ["O", 0.6571, 0.0729, 0.3244], ["Mg", 0.6613, 0.7452, 0.2309], ["Y", 0.8617, 0.3411, 0.0394], ["O", 0.6057, 0.8784, 0.1379], ["O", 0.3103, 0.3508, 0.5182], ["O", 0.012, 0.7591, 0.5097], ["O", 0.6235, 0.8043, 0.3866], ["O", 0.2312, 0.5594, 0.1451], ["Mg", 0.5222, 0.977, 0.2538], ["O", 0.6324, 0.5779, 0.8164], ["O", 0.6097, 0.0639, 0.8917], ["O", 0.1988, 0.5253, 0.8931], ["O", 0.1769, 0.5801, 0.3864], ["O", 0.5693, 0.3343, 0.5396], ["Mg", 0.869, 0.4206, 0.5324], ["Mg", 0.4318, 0.3197, 0.6497], ["Mg", 0.965, 0.9926, 0.7808], ["Y", 0.3164, 0.5462, 0.5332], ["Y", 0.3831, 0.2519, 0.1656], ["O", 0.6422, 0.1024, 0.5831], ["O", 0.4104, 0.6079, 0.9643], ["O", 0.2152, 0.9186, 0.485], ["O", 0.265, 0.2915, 0.0271], ["Mg", 0.5918, 0.9506, 0.4979], ["O", 0.3741, 0.1501, 0.6371], ["Mg", 0.8438, 0.6076, 0.0041], ["Mg", 0.5684, 0.5382, 0.9743], ["Y", 0.1792, 0.7873, 0.6294], ["O", 0.5479, 0.2622, 0.7716], ["O", 0.9209, 0.581, 0.8461], ["O", 0.4439, 0.977, 0.4059], ["O", 0.8156, 0.874, 0.7747], ["O", 0.7851, 0.2998, 0.8459], ["Mg", 0.12, 0.6084, 0.0221], ["Mg", 0.6385, 0.2297, 0.9147], ["O", 0.828, 0.2631, 0.4603], ["Mg", 0.4366, 0.8674, 0.7719], ["O", 0.8937, 0.5542, 0.4332], ["Mg", 0.3314, 0.6069, 0.8089], ["O", 0.3715, 0.0129, 0.8326], ["O", 0.2964, 0.779, 0.7893], ["O", 0.2689, 0.1106, 0.2735], ["O", 0.0652, 0.3424, 0.3334], ["Mg", 0.646, 0.4076, 0.1577], ["O", 0.1167, 0.1618, 0.4871], ["O", 0.5509, 0.8295, 0.9013], ["O", 0.3675, 0.7465, 0.2556], ["Mg", 0.6308, 0.1715, 0.191], ["Mg", 0.1361, 0.2012, 0.9717], ["O", 0.7874, 0.9156, 0.508], ["O", 0.1243, 0.0894, 0.8336], ["Mg", 0.9221, 0.2031, 0.8224], ["O", 0.8322, 0.7465, 0.2802], ["O", 0.111, 0.0644, 0.0901], ["O", 0.1633, 0.5991, 0.6467], ["Y", 0.7318, 0.9376, 0.9754], ["Mg", 0.7711, 0.477, 0.8213], ["Mg", 0.0499, 0.5865, 0.5022], ["Mg", 0.8919, 0.3196, 0.3079], ["Mg", 0.0656, 0.888, 0.4075], ["Mg", 0.3503, 0.8366, 0.4072], ["Mg", 0.7576, 0.9902, 0.6555], ["O", 0.1207, 0.8427, 0.2479], ["O", 0.6973, 0.2567, 0.0707], ["O", 0.8877, 0.1126, 0.6767], ["Y", 0.6635, 0.7555, 0.761], ["Mg", 0.4631, 0.3721, 0.409], ["O", 0.9726, 0.6021, 0.1203], ["O", 0.5658, 0.9034, 0.6682], ["Mg", 0.6499, 0.2142, 0.4307], ["O", 0.4754, 0.5457, 0.411], ["O", 0.8081, 0.43, 0.2171], ["Y", 0.7971, 0.9543, 0.3205], ["Y", 0.7064, 0.2632, 0.6656], ["O", 0.0834, 0.7728, 0.9842], ["Mg", 0.1788, 0.4508, 0.2718], ["Y", 0.0634, 0.4726, 0.7762], ["O", 0.9338, 0.2175, 0.172], ["O", 0.8509, 0.9579, 0.1368], ["Y", 0.4226, 0.5534, 0.2277], ["Mg", 0.4644, 0.0188, 0.9787], ["O", 0.42, 0.5019, 0.6899], ["O", 0.8868, 0.0652, 0.9203], ["Mg", 0.1393, 0.328, 0.4963], ["Y", 0.1983, 0.9058, 0.904], ["Y", 0.9639, 0.8024, 0.1308], ["O", 0.8305, 0.7702, 0.9847], ["O", 0.3329, 0.9126, 0.0492], ["O", 0.3359, 0.3881, 0.2855], ["O", 0.5835, 0.6227, 0.1447], ["O", 0.0187, 0.3165, 0.9058]]}, "structure_after_r2scan": {"lattice_angstrom": [[11.263, -0.07, 0.192], [-0.07, 11.765, -0.119], [0.192, -0.119, 11.452]], "sites_fractional": [["O", 0.3681, 0.7328, 0.5369], ["O", 0.4817, 0.4194, 0.0861], ["Y", 0.8122, 0.7316, 0.482], ["O", 0.567, 0.2929, 0.2866], ["Mg", 0.9541, 0.7585, 0.851], ["Mg", 0.2275, 0.9659, 0.1743], ["Mg", 0.2649, 0.1153, 0.7559], ["Mg", 0.2002, 0.6923, 0.2611], ["O", 0.6616, 0.6635, 0.5918], ["Y", 0.2975, 0.09, 0.4687], ["O", 0.4941, 0.1008, 0.125], ["Mg", 0.5333, 0.6911, 0.486], ["Y", 0.0862, 0.1591, 0.2794], ["O", 0.7371, 0.4777, 0.0004], ["Mg", 0.9444, 0.0754, 0.0732], ["Mg", 0.5994, 0.5153, 0.659], ["Mg", 0.9419, 0.1297, 0.5128], ["O", 0.0281, 0.4192, 0.5899], ["O", 0.7572, 0.4411, 0.6551], ["Mg", 0.8763, 0.5706, 0.2639], ["O", 0.0667, 0.8639, 0.7675], ["Mg", 0.5157, 0.0934, 0.7267], ["Y", 0.4573, 0.7679, 0.0606], ["Mg", 0.3135, 0.4584, 0.0075], ["O", 0.9695, 0.026, 0.3667], ["O", 0.6595, 0.0752, 0.3198], ["Mg", 0.6564, 0.7505, 0.2329], ["Y", 0.8659, 0.3408, 0.0362], ["O", 0.6043, 0.8803, 0.1416], ["O", 0.3091, 0.3563, 0.5248], ["O", 0.0125, 0.7597, 0.5116], ["O", 0.6193, 0.8033, 0.3923], ["O", 0.227, 0.5583, 0.1462], ["Mg", 0.5186, 0.9863, 0.2493], ["O", 0.637, 0.5797, 0.8221], ["O", 0.6125, 0.0626, 0.8837], ["O", 0.2002, 0.5227, 0.8926], ["O", 0.1807, 0.5801, 0.3883], ["O", 0.5691, 0.3289, 0.5365], ["Mg", 0.8681, 0.424, 0.5275], ["Mg", 0.4312, 0.3191, 0.6492], ["Mg", 0.9595, 0.9899, 0.7785], ["Y", 0.3152, 0.546, 0.5368], ["Y", 0.3878, 0.2565, 0.1651], ["O", 0.6383, 0.1, 0.5833], ["O", 0.4108, 0.608, 0.9693], ["O", 0.2149, 0.9193, 0.4882], ["O", 0.2651, 0.2943, 0.0321], ["Mg", 0.5889, 0.9468, 0.4998], ["O", 0.371, 0.1516, 0.6342], ["Mg", 0.8383, 0.6087, 0.0022], ["Mg", 0.5699, 0.5393, 0.9802], ["Y", 0.1831, 0.7873, 0.631], ["O", 0.546, 0.2618, 0.7731], ["O", 0.9226, 0.581, 0.8443], ["O", 0.4446, 0.9774, 0.4053], ["O", 0.8156, 0.8749, 0.7755], ["O", 0.7914, 0.2979, 0.8398], ["Mg", 0.1205, 0.6088, 0.0216], ["Mg", 0.642, 0.2249, 0.9108], ["O", 0.8278, 0.2616, 0.4611], ["Mg", 0.4408, 0.8705, 0.7758], ["O", 0.8917, 0.5579, 0.4323], ["Mg", 0.3349, 0.6111, 0.8151], ["O", 0.3695, 0.0148, 0.8306], ["O", 0.299, 0.7797, 0.7933], ["O", 0.2711, 0.1077, 0.2726], ["O", 0.064, 0.341, 0.3318], ["Mg", 0.6462, 0.4015, 0.1554], ["O", 0.1149, 0.1655, 0.4828], ["O", 0.5521, 0.8338, 0.9034], ["O", 0.3667, 0.7448, 0.2552], ["Mg", 0.637, 0.1704, 0.1875], ["Mg", 0.1372, 0.2041, 0.9725], ["O", 0.7893, 0.9173, 0.5067], ["O", 0.1166, 0.0963, 0.8322], ["Mg", 0.931, 0.1982, 0.8201], ["O", 0.8297, 0.746, 0.2802], ["O", 0.1154, 0.0585, 0.0845], ["O", 0.1581, 0.6044, 0.6496], ["Y", 0.7327, 0.9366, 0.973], ["Mg", 0.7715, 0.4726, 0.8217], ["Mg", 0.0484, 0.59, 0.5046], ["Mg", 0.89, 0.3167, 0.3049], ["Mg", 0.0642, 0.8889, 0.4109], ["Mg", 0.3556, 0.835, 0.4071], ["Mg", 0.7484, 0.987, 0.6593], ["O", 0.1187, 0.8394, 0.2487], ["O", 0.6975, 0.2568, 0.0656], ["O", 0.8857, 0.1084, 0.6756], ["Y", 0.6668, 0.7522, 0.765], ["Mg", 0.4648, 0.3745, 0.4097], ["O", 0.9667, 0.6039, 0.1176], ["O", 0.572, 0.897, 0.6671], ["Mg", 0.6454, 0.2098, 0.4308], ["O", 0.4799, 0.5458, 0.4116], ["O", 0.8082, 0.4253, 0.2183], ["Y", 0.7962, 0.9547, 0.3199], ["Y", 0.7112, 0.2613, 0.6615], ["O", 0.087, 0.7697, 0.9831], ["Mg", 0.1765, 0.4522, 0.273], ["Y", 0.0648, 0.4725, 0.7738], ["O", 0.9352, 0.2155, 0.1671], ["O", 0.8529, 0.9539, 0.1352], ["Y", 0.422, 0.5555, 0.2306], ["Mg", 0.4654, 0.0168, 0.977], ["O", 0.4215, 0.5077, 0.6911], ["O", 0.8831, 0.066, 0.921], ["Mg", 0.1387, 0.3283, 0.4934], ["Y", 0.1961, 0.9102, 0.9083], ["Y", 0.9615, 0.7999, 0.1312], ["O", 0.8282, 0.7689, 0.9825], ["O", 0.3344, 0.912, 0.0495], ["O", 0.3344, 0.3898, 0.2881], ["O", 0.5844, 0.6296, 0.1432], ["O", 0.0237, 0.3171, 0.9047]]}, "run_times": ["r²SCAN and HSE06 on the channel's crystal in our DFT code (8 atoms): 26 s on 16 vCPUs (Intel Xeon).", "melt, quench and vibrations of the glass with PET-MAD, 6 runs (116 atoms): 1,567 to 2,259 s each on 4 vCPUs (AMD EPYC).", "r²SCAN relaxation of the glass in our DFT code, 6 runs (116 atoms): 139 to 597 s each on 16 vCPUs (AMD EPYC, Intel Xeon).", "levels of the glass in our DFT code, once with HSE06 and twice with dielectric-dependent PBE0, 6 runs (116 atoms): 293 to 658 s each on 16 vCPUs (AMD EPYC, Intel Xeon).", "melt and quench of the insulator on the channel with PET-MAD, 10 runs (233 atoms): 1,091 to 3,109 s each on 16 vCPUs (AMD EPYC, Intel Xeon).", "r²SCAN relaxation of the stack in our DFT code, 10 runs (233 atoms): 112 to 345 s each on 16 vCPUs (AMD EPYC, Intel Xeon)."]}